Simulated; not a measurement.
{"formula": "Sr2Cu5Si3", "space_group": "Ibam", "property": "Bader charges", "method": {"name": "r²SCAN, with Bader's analysis of the density", "program": "our DFT code", "known_error": "In our tests on over 100 crystals, our DFT code's and VASP's mean charges of an element differed by 0.01 e in the median, and by about 0.3 e at most, in perchlorates, where our DFT code's match a calculation with all the electrons."}, "notes": ["Sites are numbered by element in the order of the structure's list, and are given only where an element's atoms differ by 0.05 e or more.", "A Bader charge is not an oxidation state: in a salt it's usually smaller, and in an alloy it also counts how the atoms share the space.", "Our own script averages the atoms' charges, and gives any maximum of the density on a bond between two like atoms of a non-metal or metalloid to those atoms.", "Electrons between the atoms, as in an electride, count as an atom's unless the density has a maximum there."], "structure": {"cell": {"a": 9.895, "b": 11.68, "c": 5.982}, "sites": [["Sr", "8j", 0.2453, 0.1255, 0], ["Cu", "4a", 0, 0, 0.25], ["Cu", "8g", 0, 0.2499, 0.25], ["Cu", "8j", 0.1316, 0.385, 0], ["Si", "4b", 0.5, 0, 0.25], ["Si", "8j", 0.1217, 0.8724, 0]], "relaxed_in": "r²SCAN", "starting_structure": "a calculated one from the Alexandria database"}, "values": {"mean_charges_e": {"Sr": 1.36, "Cu": -0.33, "Si": -0.35}, "charges_of_unlike_sites_e": {"Cu1": -0.28, "Cu2": -0.24, "Cu3": -0.45, "Si1": -0.21, "Si2": -0.42}, "mean_basin_volumes_Å3": {"Sr": 17.2, "Cu": 16.1, "Si": 19.3}}, "ground_state": {"method": "r²SCAN", "program": "our DFT code", "energy_above_hull_meV_per_atom": 74, "magnetic_order": "none"}, "run_times": {"this_property": ["Our DFT code, r²SCAN single point with Bader charges (20 atoms, 288 k-points): 32 s on 16 vCPUs (Intel Xeon)."]}}